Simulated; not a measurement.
{"formula": "Y4RhAl", "space_group": "F-43m", "property": "shifts of the vibrations at Γ with pressure", "method": {"name": "harmonic modes at Γ, from force constants by perturbation theory in r²SCAN, in cells with 2% less and more volume, with the shape and atoms relaxed", "program": "The DFT code, with our own scripts for the modes and their slopes", "known_error": "In our only test on a metal, Sb, the slope was nearly twice the measured one, while in 14 insulators without moments, half of 62 measured slopes, all under 10 cm⁻¹ per GPa, were met within 0.4."}, "notes": ["A Grüneisen parameter is −d ln ν/d ln V, and a slope is that times the frequency over the bulk modulus, both at zero pressure and 0 K.", "In our tests, two codes' Grüneisen parameters differed by up to 0.15 for lines above 170 cm⁻¹, and mostly by up to 0.4 for those from 90 to 150, and none under 90 was compared. For a line near 90 cm⁻¹ that pressure softens fast, they were −5.9 and −4.4.", "In our tests on 20 non-magnetic metals in r²SCAN, 1.5 times the k-points along each axis changed the highest line's Grüneisen parameter by 3% or less in 18, and by 10 and 14% in the other two.", "The k-points can move a metal's low modes far: in our tests a denser mesh raised one by half in one metal, and made a large imaginary one real in another."], "caution": "Some of these results are doubtful; see the notes after them.", "values": {"highest_mode_slope_cm-1_per_GPa": 7.7, "highest_mode_gruneisen_parameter": 2.1, "least_gruneisen_parameter_of_modes_from_50_cm-1": 0.3, "modes": [{"frequency_cm-1": 56, "symmetry": "E", "allowed_in": "Raman", "gruneisen_parameter": 1.5, "slope_cm-1_per_GPa": 1.3, "kinetic_energy_and_motion": "Y 80%, Rh 20%"}, {"frequency_cm-1": 67, "symmetry": "T1", "allowed_in": "neither Raman nor infrared", "gruneisen_parameter": 1.2, "slope_cm-1_per_GPa": 1.3, "kinetic_energy_and_motion": "Y 60%, Rh 40%"}, {"frequency_cm-1": 75, "symmetry": "T2", "allowed_in": "Raman and infrared", "gruneisen_parameter": 1.4, "slope_cm-1_per_GPa": 1.6, "kinetic_energy_and_motion": "Y 59%, Rh 39%"}, {"frequency_cm-1": 83, "symmetry": "T1", "allowed_in": "neither Raman nor infrared", "gruneisen_parameter": 0.6, "slope_cm-1_per_GPa": 0.8, "kinetic_energy_and_motion": "Y 73%, Rh 27%"}, {"frequency_cm-1": 87, "symmetry": "T1", "allowed_in": "neither Raman nor infrared", "gruneisen_parameter": 1.8, "slope_cm-1_per_GPa": 2.3, "kinetic_energy_and_motion": "Y 85%"}, {"frequency_cm-1": 94, "symmetry": "E", "allowed_in": "Raman", "gruneisen_parameter": 0.9, "slope_cm-1_per_GPa": 1.3, "kinetic_energy_and_motion": "Y 87%"}, {"frequency_cm-1": 100, "symmetry": "T2", "allowed_in": "Raman and infrared", "gruneisen_parameter": 0.6, "slope_cm-1_per_GPa": 0.8, "kinetic_energy_and_motion": "Y 58%, Rh 39%"}, {"frequency_cm-1": 104, "symmetry": "A1", "allowed_in": "Raman", "gruneisen_parameter": 0.3, "slope_cm-1_per_GPa": 0.4, "kinetic_energy_and_motion": "Y 66%, Rh 34%"}, {"frequency_cm-1": 106, "symmetry": "T2", "allowed_in": "Raman and infrared", "gruneisen_parameter": 1.1, "slope_cm-1_per_GPa": 1.8, "kinetic_energy_and_motion": "Y 91%"}, {"frequency_cm-1": 111, "symmetry": "E", "allowed_in": "Raman", "gruneisen_parameter": 1.4, "slope_cm-1_per_GPa": 2.3, "kinetic_energy_and_motion": "Rh 66%, Y 33%"}, {"frequency_cm-1": 123, "symmetry": "T1", "allowed_in": "neither Raman nor infrared", "gruneisen_parameter": 1.3, "slope_cm-1_per_GPa": 2.5, "kinetic_energy_and_motion": "Y 96%"}, {"frequency_cm-1": 128, "symmetry": "T2", "allowed_in": "Raman and infrared", "gruneisen_parameter": 1.1, "slope_cm-1_per_GPa": 2.2, "kinetic_energy_and_motion": "Y 92%"}, {"frequency_cm-1": 134, "symmetry": "T2", "allowed_in": "Raman and infrared", "gruneisen_parameter": 1.4, "slope_cm-1_per_GPa": 2.9, "kinetic_energy_and_motion": "Y 89%"}, {"frequency_cm-1": 140, "symmetry": "A1", "allowed_in": "Raman", "gruneisen_parameter": 1.2, "slope_cm-1_per_GPa": 2.6, "kinetic_energy_and_motion": "Y 89%"}, {"frequency_cm-1": 144, "symmetry": "T2", "allowed_in": "Raman and infrared", "gruneisen_parameter": 1.3, "slope_cm-1_per_GPa": 2.9, "kinetic_energy_and_motion": "Y 67%, Rh 28%"}, {"frequency_cm-1": 146, "symmetry": "T1", "allowed_in": "neither Raman nor infrared", "gruneisen_parameter": 1.0, "slope_cm-1_per_GPa": 2.3, "kinetic_energy_and_motion": "Y 89%"}, {"frequency_cm-1": 148, "symmetry": "T2", "allowed_in": "Raman and infrared", "gruneisen_parameter": 1.3, "slope_cm-1_per_GPa": 2.9, "kinetic_energy_and_motion": "Y 85%, Rh 15%"}, {"frequency_cm-1": 150, "symmetry": "A1", "allowed_in": "Raman", "gruneisen_parameter": 1.3, "slope_cm-1_per_GPa": 2.9, "kinetic_energy_and_motion": "Y 97%"}, {"frequency_cm-1": 156, "symmetry": "E", "allowed_in": "Raman", "gruneisen_parameter": 1.2, "slope_cm-1_per_GPa": 2.9, "kinetic_energy_and_motion": "Y 99%"}, {"frequency_cm-1": 157, "symmetry": "A1", "allowed_in": "Raman", "gruneisen_parameter": 1.7, "slope_cm-1_per_GPa": 4.0, "kinetic_energy_and_motion": "Rh 53%, Y 47%"}, {"frequency_cm-1": 166, "symmetry": "T1", "allowed_in": "neither Raman nor infrared", "gruneisen_parameter": 1.6, "slope_cm-1_per_GPa": 4.0, "kinetic_energy_and_motion": "Y 95%"}, {"frequency_cm-1": 172, "symmetry": "T2", "allowed_in": "Raman and infrared", "gruneisen_parameter": 1.65, "slope_cm-1_per_GPa": 4.3, "kinetic_energy_and_motion": "Y 70%, Rh 29%"}, {"frequency_cm-1": 182, "symmetry": "T2", "allowed_in": "Raman and infrared", "gruneisen_parameter": 2.01, "slope_cm-1_per_GPa": 5.5, "kinetic_energy_and_motion": "Al 68%, Y 31%"}, {"frequency_cm-1": 185, "symmetry": "T1", "allowed_in": "neither Raman nor infrared", "gruneisen_parameter": 1.83, "slope_cm-1_per_GPa": 5.2, "kinetic_energy_and_motion": "Al 97%"}, {"frequency_cm-1": 186, "symmetry": "T2", "allowed_in": "Raman and infrared", "gruneisen_parameter": 1.44, "slope_cm-1_per_GPa": 4.1, "kinetic_energy_and_motion": "Y 80%, Al 19%"}, {"frequency_cm-1": 201, "symmetry": "E", "allowed_in": "Raman", "gruneisen_parameter": 2.21, "slope_cm-1_per_GPa": 6.8, "kinetic_energy_and_motion": "Al 98%"}, {"frequency_cm-1": 209, "symmetry": "T2", "allowed_in": "Raman and infrared", "gruneisen_parameter": 2.05, "slope_cm-1_per_GPa": 6.5, "kinetic_energy_and_motion": "Al 96%"}, {"frequency_cm-1": 242, "symmetry": "A1", "allowed_in": "Raman", "gruneisen_parameter": 2.1, "slope_cm-1_per_GPa": 7.7, "kinetic_energy_and_motion": "Al 99%"}], "bulk_modulus_GPa": 66}, "structure": {"cell": {"a": 13.52}, "sites": [["Y", "16e", 0.1015, 0.1015, 0.1015], ["Y", "24f", 0.3126, 0, 0], ["Y", "24g", 0.5574, 0.25, 0.25], ["Rh", "16e", 0.8921, 0.8921, 0.8921], ["Al", "16e", 0.3275, 0.3275, 0.3275]], "relaxed_in": "r²SCAN", "starting_structure": "a calculated one from the Materials Cloud three-dimensional crystals database, as copied in the data set Massive Atomic Diversity"}, "ground_state": {"method": "r²SCAN", "program": "dft", "energy_above_hull_meV_per_atom": 0, "magnetic_order": "none"}, "notes_on_the_results": {"notes": ["If it's really a metal, free electrons largely hide the infrared lines.", "A separate calculation of its harmonic spectrum, by frozen waves, found no imaginary mode at its own wavevectors."]}, "run_times": {"this_property": ["r²SCAN relaxation in a fixed cell, 3 runs (24 atoms, 6×6×6 k-mesh, 3 steps): 27 to 37 s each on 16 vCPUs (AMD EPYC), summing to 95 s.", "r²SCAN DFPT Γ-point phonons with their ground state, 3 runs (24 atoms, 6×6×6 k-mesh): 68 min to 1.9 h each on 16 vCPUs (AMD EPYC), summing to 4.8 h.", "Together these used 77 vCPU-hours."]}}